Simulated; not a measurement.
{"material": "amorphous Si₈₅H₈C₇ at 2.114 g/cm³", "family": "covalent amorphous films", "design": {"base": "Si", "second": "C", "second_percent": 7, "third": "H", "third_percent": 8, "fourth": null, "fourth_percent": 0, "packing": 91}, "nominal_atomic_percent": {"C": 7.0, "H": 8.0, "Si": 85.0}, "method": "One cell of this glass, which learned potentials quenched from the melt and DFT then relaxed. One cell's values scatter about the glass's. Springs hindered gas molecules from forming while it was hot, and where there is Si they also hinder any O from bonding to C or H. The density is an input. So fast a quench leaves far more dangling bonds than a real film has, and the composition may really crystallise or unmix. VASP then calculated the cells in r²SCAN+rVV10 at one k-point, without spin. A cell counts as relaxed if no force is over 0.15 eV/Å. A learned potential proposes how the ions follow a strain or a field, and directions in which it slides are pinned. That can leave one cell's modulus a fifth too high. The moduli are Voigt's averages, an upper bound. Neighbours are counted within 0.4 Å of the sum of their covalent radii but not across four-membered rings, and their means are over the atoms other than hydrogen. The mean bond length averages each kind of bond's median, and leaves out bonds to hydrogen. The formation energy is from the elements' crystals and molecules, whose runs had their own cutoff and k-meshes, with no correction. The electrons' responses are plain r²SCAN's. The spectrum is of independent electrons on a finer mesh, with the empty bands raised by HSE06's shift. The index is at 633 nm, from ε∞ in a finite field, with that spectrum's dispersion. A defect's absorption can pull a cell's index below √ε∞.", "check_against_measurements": {"summary": "Against measurements on deposited films, at their measured densities, this method's mean error, and its root-mean-square error in a change, were: Young's modulus 15% high and 31% (9 cases, and 4 with no value); index 31% high and 76% (10 cases, and 7 with no value); dielectric constant κ 4% low and 23% (13 cases, and 1 with no value). Over amorphous materials of all sorts, they were 1% high and 2% for 50 bond lengths, and 1% high and 13% for 53 coordination numbers. The index did no better than predicting no change. No formation energy or thermal conductivity was compared.", "properties": {"Young's modulus": {"bar": "missed, with an error in a change of 31%, against a bar of 22% and 143% for predicting no change", "least_change_taken_as_resolved": "37%"}, "dielectric constant κ": {"bar": "missed, with an error in a change of 23%, against a bar of 15% and 40% for predicting no change", "least_change_taken_as_resolved": "27%"}, "mean bond length": {"bar": "missed, with an error in a change of 2.7% among films, against a bar of 2% and 22% for predicting no change", "least_change_taken_as_resolved": "4%"}, "mean coordination number": {"bar": "missed, with an error in a change of 13% (15% among films), against a bar of 10% and 69% for predicting no change", "least_change_taken_as_resolved": "17%"}}, "failed": {"refractive index": "an error in a change of 76%, against a bar of 3.5% and 18% for predicting no change"}}, "atoms_in_the_cell": {"C": 7, "H": 8, "Si": 88}, "density_g_per_cm3": 2.114, "youngs_modulus_gpa": 89.702, "mean_coordination": 3.979, "mean_bond_length_angstrom": 2.31, "formation_energy_ev_per_atom": 0.318, "pressure_gpa": -1.04, "bulk_modulus_gpa": 58.087, "shear_modulus_gpa": 36.094, "hse06_gap_between_levels_at_gamma_ev": 0.193, "failures": ["It gave no response to a field. Its gap in r²SCAN is under 0.25 eV, which is too narrow for a finite field."], "structure_from_the_learned_potential": {"cubic_cell_side_angstrom": 12.628, "positions_angstrom": {"C": [[10.632, 0.036, 1.847], [5.235, 11.246, 4.269], [5.172, 8.423, 3.331], [7.024, 11.795, 6.614], [7.363, 1.968, 6.443], [12.372, 12.453, 12.424], [0.755, 1.615, 2.154]], "H": [[0.092, 5.278, 5.909], [0.085, 10.657, 6.13], [4.682, 11.099, 7.734], [12.571, 9.144, 4.771], [12.302, 6.332, 8.499], [2.735, 8.588, 7.48], [4.068, 6.818, 9.565], [11.098, 7.486, 5.713]], "Si": [[9.423, 3.427, 8.471], [8.392, 11.06, 11.508], [1.324, 11.481, 12.508], [7.138, 7.057, 8.551], [4.79, 10.598, 11.587], [0.263, 2.426, 10.11], [12.279, 11.75, 7.042], [1.225, 4.422, 6.378], [8.4, 0.451, 7.048], [11.969, 1.19, 1.153], [11.602, 8.07, 4.437], [3.293, 5.45, 6.719], [6.573, 3.905, 1.772], [2.455, 9.474, 2.599], [2.406, 5.04, 11.497], [4.708, 1.589, 8.219], [10.55, 0.343, 5.998], [7.628, 11.451, 1.164], [7.635, 3.757, 7.072], [3.323, 6.385, 1.359], [8.006, 5.718, 11.736], [1.098, 3.297, 2.619], [8.199, 6.98, 3.64], [0.059, 6.457, 3.107], [9.882, 5.069, 10.204], [2.609, 0.924, 5.1], [12.477, 7.333, 0.915], [4.825, 0.381, 4.365], [11.449, 9.015, 10.29], [0.996, 9.351, 11.419], [4.12, 3.912, 8.279], [0.203, 5.91, 11.634], [2.001, 8.197, 0.651], [11.562, 3.962, 11.415], [5.387, 7.463, 1.651], [1.884, 0.453, 2.88], [8.604, 2.754, 1.386], [12.313, 10.951, 9.233], [1.444, 0.667, 7.194], [8.481, 1.423, 9.306], [2.269, 3.178, 4.641], [11.542, 11.218, 1.065], [9.761, 8.723, 3.127], [5.369, 8.295, 12.0], [6.451, 11.364, 10.149], [9.623, 0.39, 11.043], [7.321, 6.089, 1.489], [8.236, 5.007, 5.038], [10.835, 3.317, 0.909], [5.935, 0.714, 6.507], [0.345, 2.703, 7.713], [6.227, 1.124, 9.954], [4.623, 2.8, 0.986], [5.3, 11.543, 1.057], [2.801, 3.047, 10.137], [8.564, 10.795, 3.317], [9.992, 12.606, 3.621], [2.707, 4.167, 1.012], [11.912, 0.218, 10.668], [5.969, 8.383, 7.031], [6.552, 8.388, 4.643], [3.957, 4.743, 4.607], [6.842, 10.803, 4.945], [2.8, 0.707, 9.149], [10.161, 3.65, 4.62], [6.054, 4.664, 10.89], [6.204, 4.15, 4.058], [9.423, 9.0, 11.486], [8.878, 1.987, 3.553], [2.832, 11.513, 10.677], [4.342, 6.365, 10.969], [2.474, 6.259, 3.505], [11.616, 6.723, 9.77], [6.826, 2.022, 4.633], [9.098, 0.582, 0.763], [3.48, 8.169, 4.271], [7.45, 7.769, 10.821], [1.007, 11.103, 2.19], [11.656, 4.374, 2.885], [1.827, 9.929, 9.281], [10.869, 2.634, 6.682], [4.949, 2.613, 11.322], [4.687, 10.211, 2.89], [4.188, 0.766, 2.072], [10.639, 8.912, 0.916], [6.237, 4.906, 8.583], [6.118, 10.665, 7.846], [3.714, 7.805, 6.632]]}}, "structure_relaxed_by_dft": {"cubic_cell_side_angstrom": 12.628, "positions_angstrom": {"C": [[10.621, 0.008, 1.849], [5.291, 11.317, 4.189], [5.188, 8.423, 3.337], [7.019, 11.788, 6.614], [7.365, 1.963, 6.454], [12.375, 12.441, 12.425], [0.741, 1.602, 2.155]], "H": [[0.072, 5.3, 5.913], [0.12, 10.66, 6.11], [4.656, 11.122, 7.79], [12.618, 9.193, 4.636], [12.305, 6.321, 8.487], [2.78, 8.697, 7.492], [3.988, 6.766, 9.575], [11.191, 7.584, 5.745]], "Si": [[9.415, 3.414, 8.484], [8.409, 11.015, 11.492], [1.337, 11.481, 12.508], [7.153, 7.054, 8.555], [4.791, 10.601, 11.57], [0.225, 2.418, 10.09], [12.292, 11.746, 7.022], [1.222, 4.465, 6.378], [8.415, 0.443, 7.055], [11.95, 1.172, 1.159], [11.634, 8.1, 4.415], [3.3, 5.509, 6.709], [6.547, 3.887, 1.772], [2.491, 9.49, 2.593], [2.382, 5.044, 11.579], [4.672, 1.644, 8.191], [10.541, 0.32, 5.998], [7.644, 11.425, 1.136], [7.619, 3.757, 7.093], [3.346, 6.392, 1.346], [8.001, 5.676, 11.74], [1.076, 3.283, 2.649], [8.201, 6.957, 3.658], [0.056, 6.439, 3.107], [9.887, 5.058, 10.207], [2.598, 0.902, 5.106], [12.505, 7.318, 0.927], [4.833, 0.442, 4.319], [11.492, 9.017, 10.302], [1.029, 9.341, 11.42], [4.114, 3.955, 8.264], [0.188, 5.894, 11.647], [2.019, 8.194, 0.647], [11.558, 3.942, 11.457], [5.404, 7.463, 1.649], [1.872, 0.42, 2.862], [8.576, 2.744, 1.394], [12.335, 10.961, 9.217], [1.436, 0.68, 7.202], [8.474, 1.408, 9.313], [2.231, 3.162, 4.665], [11.54, 11.202, 1.059], [9.767, 8.696, 3.104], [5.387, 8.295, 11.986], [6.464, 11.351, 10.145], [9.622, 0.374, 11.053], [7.33, 6.077, 1.5], [8.196, 4.999, 5.055], [10.816, 3.304, 0.94], [5.942, 0.726, 6.539], [0.35, 2.726, 7.697], [6.213, 1.114, 9.923], [4.597, 2.802, 0.959], [5.327, 11.551, 1.032], [2.81, 3.102, 10.139], [8.549, 10.746, 3.292], [9.949, 12.588, 3.626], [2.687, 4.177, 1.087], [11.915, 0.189, 10.663], [5.982, 8.388, 7.065], [6.563, 8.387, 4.675], [3.922, 4.718, 4.618], [6.849, 10.811, 4.948], [2.774, 0.758, 9.173], [10.131, 3.634, 4.639], [6.05, 4.651, 10.893], [6.161, 4.137, 4.053], [9.444, 8.961, 11.474], [8.857, 1.983, 3.562], [2.828, 11.541, 10.684], [4.331, 6.348, 10.976], [2.483, 6.251, 3.487], [11.639, 6.72, 9.77], [6.812, 2.014, 4.638], [9.103, 0.592, 0.762], [3.462, 8.172, 4.259], [7.467, 7.751, 10.83], [0.997, 11.071, 2.198], [11.638, 4.362, 2.916], [1.854, 9.938, 9.289], [10.866, 2.624, 6.681], [4.938, 2.602, 11.287], [4.706, 10.224, 2.861], [4.175, 0.767, 2.04], [10.673, 8.899, 0.905], [6.247, 4.906, 8.597], [6.093, 10.664, 7.862], [3.721, 7.877, 6.625]]}}, "run_times": ["melt and quenches on learned NEPs in LAMMPS, and an anneal on PET-MAD-S 1.6, 6 runs (103 to 108 atoms): 2,089 to 2,813 s each on 4 vCPUs (Intel Xeon).", "r²SCAN+rVV10 relaxation in VASP, 6 runs (103 to 108 atoms): 333 to 1,816 s each on 16 vCPUs (AMD EPYC, Intel Xeon).", "a step, with no result, 4 runs: 78 to 116 s each on 16 vCPUs (AMD EPYC, Intel Xeon).", "r²SCAN+rVV10 elastic constants in VASP, 6 runs (103 to 108 atoms): 717 to 2,361 s each on 16 vCPUs (AMD EPYC, Intel Xeon).", "HSE06 levels in VASP, 4 runs (103 to 108 atoms): 103 to 810 s each on 16 vCPUs (AMD EPYC, Intel Xeon).", "r²SCAN optical spectrum in VASP, 4 runs (103 to 108 atoms): 475 to 1,190 s each on 16 vCPUs (AMD EPYC, Intel Xeon)."]}